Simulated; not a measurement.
{"formula": "TlRa2Cu2CmO7", "space_group": "Pmm2", "property": "magnetic ground state among collinear orders", "method": {"name": "r²SCAN+U (U = 3 eV on Cu)", "program": "dft", "known_error": "It can choose the wrong order, or give one to a crystal that really has none, and on three antiferromagnets of divalent Cu in our tests, r²SCAN with a U made the strongest coupling 1.3 to 1.9 times the measured one."}, "notes": ["The moments are spins alone, and a site's is that within a sphere whose radius is about 0.4 of its atom's shortest bond.", "The values with spin–orbit coupling rest on a further run, with no atom moved and the spins started along c. All the others leave it out.", "Nearly all the compounds of Cm and Ra from which the hull is built are copies of like elements' compounds, so a missing competing phase is likelier than usual.", "In our tests on ten oxides and oxychlorides of divalent Cu, the gap in r²SCAN with a U missed measured ones by 0.4 eV on average, and was from 1.0 too narrow to 0.4 too wide.", "With spin–orbit coupling a gap in r²SCAN+U is usually too narrow, so it needn't be nearer the real one than the gap without.", "Where Cu is beyond divalent, the gap and the moments can be false: r²SCAN with a U gave both to LaCuO₃, whose films are paramagnetic metals (Wang et al., arXiv:2504.07369, 2025)."], "caution": "Some of these results are doubtful; see the notes after them.", "structure": {"cell": {"a": 3.912, "b": 13.005, "c": 3.942}, "sites": [["Tl", "1a", 0, 0, 0], ["Ra", "2h", 0.5, 0.2055, 0.4357], ["Cu", "2g", 0, 0.3727, 0.9362], ["Cm", "1d", 0.5, 0.5, 0.4365], ["O", "1c", 0.5, 0, 0.3158], ["O", "2g", 0, 0.1602, 0.9196], ["O", "2g", 0, 0.3848, 0.4361], ["O", "2h", 0.5, 0.3854, 0.9372]], "relaxed_in": "r²SCAN+U (U = 3 eV on Cu)", "starting_structure": "a guess, made by putting other elements into another crystal's structure, with its cell estimated from like compounds, by learned potentials and a fit to DFT's volumes"}, "values": {"magnetic_order": "antiferromagnetic", "kind_of_order_is_decided_in_this_method": true, "net_moment_μB_per_formula_unit": 0.0, "site_moments_μB": {"Cu": [0.57, -0.57], "Cm": [6.49, -6.49]}, "with_spin_orbit": {"sizes_of_spin_moments_μB": {"Cu": 0.55, "Cm": 6.29}}, "without_it_on_the_same_k_points": {"sizes_of_spin_moments_μB": {"Cu": 0.57, "Cm": 6.49}}, "list_of_orders": [{"order": "the ground state's order (spins opposed in half of the Cm–Cu pairs at 3.22 Å, all of the Cu–Cu pairs at 3.27 Å, all at 3.92 Å, all at 3.95 Å and all at 9.72 Å)", "energy_meV_per_magnetic_atom": -89}, {"order": "spins opposed in half of the Cm–Cu pairs at 3.22 Å, all of the Cu–Cu pairs at 3.27 Å, all at 3.92 Å, all at 3.95 Å and none at 9.72 Å", "energy_meV_per_magnetic_atom": -89}, {"order": "spins opposed in half of the Cm–Cu pairs at 3.22 Å, none of the Cu–Cu pairs at 3.27 Å, all at 3.92 Å, all at 3.95 Å and all at 9.72 Å", "energy_meV_per_magnetic_atom": -87}, {"order": "Cm opposed to Cu (spins opposed in all of the Cm–Cu pairs at 3.22 Å, none of the Cu–Cu pairs at 3.27 Å, none at 3.92 Å, none at 3.95 Å and none at 9.72 Å) (0.4 μB on Cu)", "energy_meV_per_magnetic_atom": 0}]}, "ground_state": {"method": "r²SCAN+U", "program": "dft", "energy_above_hull_meV_per_atom": 3}, "notes_on_the_results": {"notes": ["By their coarse meshes of k-points, the list's energies can be several meV off.", "Spins are opposed in half of the Cm–Cu pairs at 3.23 Å and in all of the Cu–Cu pairs at 3.31 Å. The pairs that O bridges at over 140° are Cu–O–Cu at 3.91 Å (170°) and 3.94 Å (171°), all opposed.", "This is the lowest state found from 17 collinear starts. The list's distances and energies, per Cu or Cm atom, are from rougher runs with fewer k-points, on the structure relaxed from parallel spins. With the two compared states relaxed and with the full k-points, this state lies 95 meV per Cu or Cm atom below the state that parallel spins led to. Some spins of a parallel start turned over by themselves, so there is no relaxed parallel state to compare with. The list leaves out further states, from −87 up.", "The electrons with a U may settle in several states, and this is the lowest that a search found in this cell."]}}